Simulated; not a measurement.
{"formula": "Rb3NaS2", "space_group": "Ibam", "property": "band gap", "method": {"name": "HSE06, without phonons or spin–orbit coupling, but for the values that name the coupling", "program": "dft", "known_error": "In our tests on 150 semiconductors to which it gave 1 to 4 eV, HSE06 missed the measured gap by 0.3 eV on average, and was up to about 1 eV too narrow in ionic ones."}, "structure": {"cell": {"a": 7.541, "b": 15.125, "c": 6.767}, "sites": [["Rb", "4a", 0, 0, 0.25], ["Rb", "8j", 0.2043, 0.32, 0], ["Na", "4b", 0.5, 0, 0.25], ["S", "8j", 0.21, 0.6091, 0]], "relaxed_in": "r²SCAN+rVV10", "starting_structure": "a calculated one from the Alexandria database"}, "values": {"band_gap_eV": 3.09, "gap_type": "direct", "valence_top_at": "Γ", "conduction_bottom_at": "Γ", "least_direct_gap_eV": 3.09, "band_gap_with_spin_orbit_eV": 3.09}, "ground_state": {"method": "r²SCAN+rVV10", "program": "dft", "energy_above_hull_meV_per_atom": 41, "band_gap_eV": 2.52, "magnetic_order": "none"}, "notes_on_the_results": {"notes": ["Spin–orbit coupling doesn't change the gap in r²SCAN on this structure, and so is taken not to change HSE06's."]}, "run_times": {"this_property": ["HSE06 single point with band energies (12 atoms, 32 k-points, bands at 4 k-points): 16 s on 16 vCPUs (AMD EPYC).", "r²SCAN single point (12 atoms, 32 k-points): 7 s on 4 vCPUs (Intel Xeon 6975P-C).", "r²SCAN single point (12 atoms, 96 k-points): 2 s on one H100 GPU.", "r²SCAN single point with band energies, 2 runs (12 atoms, 32 k-points): 5 s (bands at 11 k-points) and 11 s (bands at 30 k-points) on 4 vCPUs.", "r²SCAN+SOC single point with band energies (12 atoms, 32 k-points, with a search for the band edges over many further k-points): 14 s on 16 vCPUs (Intel Xeon).", "Together these used 9.5 vCPU-minutes and 2 s of an H100.", "Of these, the runs added for a study of the band edges with spin–orbit coupling (methods run: r²SCAN, r²SCAN+SOC) used 5.3 vCPU-minutes and 2 s of an H100.", "A calculation may also rest on runs that weren't added for it."]}}